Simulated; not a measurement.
{"material": "amorphous SiO₂/largely crystalline HfO₂ with an oxide layer of 75% La and 25% Ac", "family": "dipole layers between amorphous silica and largely crystalline hafnia", "design": {"dopant": "Ac", "codopant": "La", "share": 75}, "added_cations_1e14_per_cm2": {"Ac": 1.81, "La": 5.44}, "method": "Learned potentials made this structure. NEP89 quenched the two films, and PET-MAD relaxed them, and then, with every mass set to 25 u, melted the middle of the stack at 5000 K, held it at 3200 K for 4.5 ps, cooled it to 1400 K in 9 ps and then to 100 K, and relaxed it. r²SCAN at 500 eV (PAW, Γ point, dipole correction) then relaxed it for up to 12 steps, towards 0.12 eV/Å. Atoms tagged 0 stayed where the potentials put them, and those tagged 2 moved as one body. The undoped stacks' and crystalline oxides' values were calculated beforehand in the DFT code, with the same PAW files. A threshold shift is the vacuum step of a blank, which is the same stack with a layer of HfO₂, less this stack's.", "check_against_measurements": "This method missed its check: for six elements, differences between mean shifts were 0.32 V off, where 0.25 was allowed and predicting no change gives 0.44. That supports a large change's direction, and not its size. The other quantities are unchecked. No measured shift was compared for Ac.", "limits": "There is no silicon channel, gate metal or fixed charge, and the layer was put at the interface by hand. The potentials have no explicit long-range electrostatics. PET-MAD's energies favour large dipoles more than r²SCAN's do, so it probably exaggerates differences between layers. The slab's free faces can set its gap. The melt's height is fixed by an assumed volume for each oxide, which the added thickness mostly repeats.", "note": "This is one small glass. Its step scatters from glass to glass by 0.6 to 1.2 V, depending on the layer, so only the mean of many is a prediction. A state's shares are as the DFT code divides it among the atoms, and another division would give other shares.", "zero_of_the_shifts": "The blank only adds HfO₂ to HfO₂, which should shift nothing, yet its vacuum step lies 0.26 ± 0.05 V from that of the stack with no layer, for an unknown cause. So the zero of these shifts is unsure by about that much, and those from the blank were mostly more negative than the measured ones.", "threshold_shift_of_all_cells_V": {"mean": -0.598, "standard_error": 0.068, "cells": 128, "mean_from_the_stack_with_no_layer": -0.333}, "r2SCAN": {"vacuum_step_hafnia_less_silica_eV": 0.795, "slab_gap_eV": 3.721, "highest_filled_state_shares": {"Si": 0.0, "O": 0.93, "Hf": 0.06, "La": 0.01, "Ac": 0.0}, "lowest_empty_state_shares": {"Si": 0.02, "O": 0.4, "Hf": 0.27, "La": 0.3, "Ac": 0.02}, "threshold_shift_V": -1.192, "largest_force_left_eV_per_angstrom": 0.115, "dopants": {"Ac": {"effective_coordination_number": 5.27, "oxygen_bond_angstrom": 2.492, "share_of_its_oxygens_on_Si": 0.64, "share_of_its_oxygens_on_Hf": 0.36}, "La": {"effective_coordination_number": 5.92, "oxygen_bond_angstrom": 2.472, "share_of_its_oxygens_on_Si": 0.44, "share_of_its_oxygens_on_Hf": 0.67}}, "Si_O_Si_bridges": 41, "oxygens_on_one_Si": 15, "O_O_bonds": 0}, "structure_from_the_learned_potentials": {"cell_angstrom": [10.5, 10.5, 31.0], "elements": "Si O O Si Si Si Si O O Si Si O Si O O O O O O Si O O Si O O O O Si O Si O Si O O O O O O Si O O O Si O Si O Si Si O Si O Si Si O O Si O O O O O O O Si O Si O O O O O O O O O O Hf O O O O O O Hf Hf O Hf Hf Hf Hf O Hf O O Hf Hf Hf O O O O O O Hf Hf O O O O O O O Hf O O Hf O O O O O Hf O Hf O O O O O O O Hf O Hf O Hf Hf O O O Hf O Hf Hf La O O La La Ac O O O O O La La La O O O Ac O O", "tags": "11100111110010101000110110011010100010101011100001110010100110110111010111121121121111111211121121112122112111212211122121112212122112112111221111111111111111111111", "positions_angstrom": [[9.823, 6.275, 17.167], [6.78, 3.098, 15.923], [0.492, 1.23, 14.522], [3.596, 3.694, 6.798], [5.059, 10.08, 8.618], [8.545, 4.296, 12.178], [2.597, 6.016, 11.525], [1.05, 4.979, 14.533], [1.537, 9.509, 10.973], [0.878, 4.343, 13.084], [6.963, 6.134, 8.385], [6.933, 4.547, 8.676], [10.416, 9.612, 11.094], [4.485, 0.013, 5.407], [2.048, 8.646, 14.407], [4.47, 0.942, 7.922], [3.074, 8.219, 17.081], [0.477, 1.61, 8.065], [4.698, 9.013, 7.47], [1.615, 8.083, 7.257], [2.715, 7.333, 10.596], [9.563, 8.202, 11.04], [4.222, 6.594, 6.751], [8.487, 3.698, 10.683], [7.287, 3.944, 13.071], [10.227, 4.294, 7.407], [6.672, 10.283, 8.784], [3.049, 8.905, 10.89], [5.354, 0.92, 12.002], [5.058, 1.201, 6.404], [9.839, 3.856, 12.997], [3.952, 9.093, 6.006], [9.932, 0.01, 9.859], [4.401, 7.62, 5.47], [2.312, 8.982, 6.048], [0.42, 6.954, 7.184], [3.44, 4.94, 10.618], [8.428, 6.353, 7.683], [4.838, 2.29, 11.398], [5.656, 6.439, 7.493], [3.05, 2.104, 14.945], [4.059, 3.789, 8.345], [3.202, 9.539, 13.694], [3.464, 2.342, 10.481], [7.333, 3.297, 9.613], [4.502, 2.638, 5.954], [7.608, 0.792, 7.885], [0.862, 3.185, 7.882], [8.03, 2.126, 8.757], [8.889, 6.811, 10.539], [1.137, 5.403, 11.864], [3.046, 3.673, 9.655], [9.959, 5.845, 7.923], [2.048, 3.235, 6.782], [1.697, 2.962, 12.846], [10.395, 0.1, 8.319], [7.338, 6.891, 9.85], [1.39, 3.783, 9.309], [3.802, 5.15, 6.15], [4.115, 9.596, 9.87], [3.783, 8.866, 12.333], [8.996, 0.065, 7.456], [2.534, 0.417, 13.12], [1.968, 1.725, 13.848], [0.916, 9.347, 8.058], [9.61, 0.439, 13.9], [5.985, 2.953, 10.407], [3.349, 6.162, 12.958], [6.688, 1.162, 6.569], [9.967, 6.061, 9.569], [2.917, 7.122, 7.666], [8.541, 5.962, 11.925], [5.192, 10.475, 18.731], [0.738, 5.732, 17.768], [9.288, 7.759, 21.828], [6.874, 0.36, 25.593], [0.825, 3.756, 18.882], [2.826, 4.188, 18.548], [8.804, 6.136, 23.952], [0.737, 1.705, 18.999], [8.781, 6.948, 18.277], [10.068, 4.096, 23.211], [7.523, 8.797, 19.591], [9.392, 0.911, 19.326], [6.609, 7.342, 18.58], [4.153, 2.794, 21.124], [3.078, 2.835, 16.814], [5.107, 4.073, 19.575], [0.31, 2.439, 22.153], [5.402, 5.936, 24.462], [1.122, 3.066, 16.864], [5.717, 2.457, 22.64], [6.838, 3.706, 18.445], [3.714, 9.527, 24.42], [6.094, 10.029, 20.604], [10.414, 5.997, 22.591], [7.74, 7.714, 23.246], [4.995, 8.012, 19.628], [9.963, 9.654, 18.346], [4.039, 4.434, 15.857], [6.786, 4.937, 25.436], [9.7, 10.062, 20.846], [0.506, 7.637, 23.716], [5.634, 9.978, 24.402], [5.918, 4.844, 16.292], [6.439, 8.501, 21.89], [7.548, 2.802, 23.503], [6.438, 6.102, 22.766], [4.397, 9.759, 14.756], [3.66, 7.701, 22.103], [2.126, 2.599, 23.337], [6.542, 3.462, 20.993], [2.878, 0.671, 23.165], [6.2, 8.007, 24.572], [2.999, 0.595, 17.192], [9.616, 8.235, 19.797], [3.99, 5.398, 20.732], [6.519, 0.392, 22.785], [4.76, 4.223, 23.439], [6.72, 5.859, 20.041], [3.648, 6.668, 24.964], [2.979, 4.164, 22.31], [9.358, 2.593, 20.7], [5.273, 6.898, 21.343], [8.683, 9.393, 23.864], [10.027, 0.928, 23.307], [1.042, 7.84, 19.96], [9.039, 2.523, 25.542], [9.646, 5.492, 20.732], [1.975, 5.762, 22.93], [4.594, 1.414, 23.989], [6.561, 1.649, 17.891], [8.428, 1.487, 14.08], [8.316, 1.052, 24.423], [5.941, 0.619, 16.289], [10.307, 9.455, 22.718], [8.44, 4.179, 24.637], [7.287, 0.996, 19.763], [1.593, 0.926, 21.524], [4.239, 0.095, 21.486], [2.598, 7.795, 23.72], [1.593, 9.726, 23.468], [8.234, 4.26, 20.024], [4.574, 9.72, 16.861], [9.275, 3.133, 15.97], [9.367, 9.662, 14.86], [4.643, 2.536, 18.224], [8.007, 7.782, 15.29], [6.004, 1.63, 14.121], [5.61, 5.462, 12.481], [6.198, 6.128, 14.773], [8.578, 1.446, 17.483], [4.708, 3.321, 12.663], [9.985, 10.408, 12.422], [5.245, 5.769, 17.951], [3.023, 1.004, 19.736], [2.736, 6.791, 19.044], [2.54, 6.48, 15.265], [9.399, 3.994, 18.35], [6.306, 8.281, 16.796], [8.698, 5.542, 16.171], [0.892, 9.764, 16.477], [10.291, 7.514, 16.19], [1.441, 3.76, 20.919]]}, "structure_after_r2SCAN": {"cell_angstrom": [10.5, 10.5, 31.0], "elements": "Si O O Si Si Si Si O O Si Si O Si O O O O O O Si O O Si O O O O Si O Si O Si O O O O O O Si O O O Si O Si O Si Si O Si O Si Si O O Si O O O O O O O Si O Si O O O O O O O O O O Hf O O O O O O Hf Hf O Hf Hf Hf Hf O Hf O O Hf Hf Hf O O O O O O Hf Hf O O O O O O O Hf O O Hf O O O O O Hf O Hf O O O O O O O Hf O Hf O Hf Hf O O O Hf O Hf Hf La O O La La Ac O O O O O La La La O O O Ac O O", "tags": "11100111110010101000110110011010100010101011100001110010100110110111010111121121121111111211121121112122112111212211122121112212122112112111221111111111111111111111", "positions_angstrom": [[10.111, 6.314, 17.368], [7.021, 3.332, 15.954], [0.648, 1.421, 14.501], [3.596, 3.694, 6.798], [5.059, 10.08, 8.618], [8.571, 4.336, 12.137], [2.652, 6.08, 11.529], [1.019, 5.046, 14.469], [1.581, 9.536, 11.016], [0.925, 4.439, 13.0], [6.963, 6.134, 8.385], [6.933, 4.547, 8.676], [10.462, 9.645, 11.122], [4.485, 0.013, 5.407], [2.266, 8.803, 14.493], [4.47, 0.942, 7.922], [3.302, 8.611, 17.196], [0.477, 1.61, 8.065], [4.698, 9.013, 7.47], [1.615, 8.083, 7.257], [2.826, 7.404, 10.62], [9.586, 8.241, 11.038], [4.222, 6.594, 6.751], [8.505, 3.714, 10.654], [7.356, 3.979, 13.08], [10.227, 4.294, 7.407], [6.672, 10.283, 8.784], [3.11, 8.968, 10.956], [5.386, 1.005, 12.078], [5.058, 1.201, 6.404], [9.902, 3.898, 12.899], [3.952, 9.093, 6.006], [9.973, 0.025, 9.868], [4.401, 7.62, 5.47], [2.312, 8.982, 6.048], [0.42, 6.954, 7.184], [3.44, 4.991, 10.595], [8.428, 6.353, 7.683], [4.872, 2.359, 11.431], [5.656, 6.439, 7.493], [3.168, 2.358, 14.918], [4.059, 3.789, 8.345], [3.382, 9.715, 13.745], [3.487, 2.385, 10.518], [7.336, 3.299, 9.613], [4.502, 2.638, 5.954], [7.608, 0.792, 7.885], [0.862, 3.185, 7.882], [8.03, 2.126, 8.757], [8.901, 6.854, 10.522], [1.153, 5.522, 11.802], [3.053, 3.7, 9.678], [9.959, 5.845, 7.923], [2.048, 3.235, 6.782], [1.8, 3.093, 12.771], [10.395, 0.1, 8.319], [7.352, 6.93, 9.824], [1.39, 3.783, 9.309], [3.802, 5.15, 6.15], [4.138, 9.643, 9.884], [3.885, 8.977, 12.378], [8.996, 0.065, 7.456], [2.668, 0.562, 13.137], [2.12, 1.904, 13.819], [0.916, 9.347, 8.058], [9.794, 0.547, 13.939], [6.0, 2.901, 10.365], [3.325, 6.23, 12.99], [6.688, 1.162, 6.569], [9.979, 6.094, 9.557], [2.917, 7.122, 7.666], [8.554, 5.994, 11.891], [5.485, 10.907, 18.748], [1.219, 6.078, 17.894], [9.564, 8.252, 21.87], [7.17, 0.859, 25.599], [1.101, 4.065, 18.928], [3.104, 4.229, 18.691], [9.1, 6.636, 23.958], [1.07, 2.012, 18.935], [9.01, 7.305, 18.223], [10.364, 4.595, 23.217], [7.778, 9.176, 19.594], [9.706, 1.273, 19.299], [6.844, 7.729, 18.598], [4.466, 3.26, 21.16], [3.28, 3.101, 16.793], [5.403, 4.494, 19.584], [0.621, 2.946, 22.174], [5.697, 6.436, 24.468], [1.346, 3.504, 16.844], [6.013, 2.953, 22.657], [7.186, 4.207, 18.398], [4.01, 10.027, 24.426], [6.398, 10.502, 20.599], [10.702, 6.506, 22.606], [8.036, 8.214, 23.252], [5.257, 8.434, 19.626], [10.163, 9.996, 18.348], [4.233, 4.705, 15.859], [7.082, 5.437, 25.442], [9.97, 10.482, 20.844], [0.802, 8.136, 23.722], [5.93, 10.478, 24.408], [6.104, 5.035, 16.461], [6.717, 8.983, 21.895], [7.844, 3.302, 23.509], [6.729, 6.593, 22.772], [4.567, 10.052, 14.792], [3.948, 8.173, 22.106], [2.422, 3.099, 23.343], [6.885, 3.873, 20.968], [3.174, 1.17, 23.171], [6.495, 8.506, 24.578], [3.314, 0.983, 17.225], [9.843, 8.588, 19.82], [4.29, 5.832, 20.753], [6.815, 0.891, 22.791], [5.056, 4.722, 23.445], [6.964, 6.273, 20.074], [3.943, 7.167, 24.97], [3.282, 4.675, 22.327], [9.807, 3.152, 20.488], [5.557, 7.375, 21.36], [8.978, 9.893, 23.87], [10.322, 1.427, 23.314], [1.277, 8.266, 20.06], [9.334, 3.023, 25.548], [9.829, 6.057, 20.753], [2.27, 6.262, 22.936], [4.89, 1.913, 23.995], [6.89, 2.024, 17.811], [8.588, 1.571, 14.082], [8.612, 1.551, 24.429], [6.273, 0.865, 16.299], [10.603, 9.95, 22.721], [8.736, 4.678, 24.643], [7.627, 1.419, 19.729], [1.882, 1.434, 21.529], [4.545, 0.571, 21.497], [2.893, 8.294, 23.726], [1.888, 10.226, 23.474], [8.501, 4.764, 19.997], [4.856, 10.031, 16.906], [9.539, 3.441, 15.762], [9.669, 9.808, 14.956], [5.069, 3.015, 18.077], [8.381, 7.918, 15.476], [6.194, 1.807, 14.115], [5.654, 5.629, 12.786], [6.513, 6.282, 14.959], [8.945, 1.953, 17.489], [4.79, 3.436, 12.649], [10.063, 10.448, 12.455], [5.398, 6.105, 18.05], [3.362, 1.523, 19.738], [2.996, 7.222, 19.136], [2.383, 6.62, 15.403], [9.765, 4.798, 18.281], [6.496, 8.6, 16.828], [9.063, 5.751, 16.134], [1.214, 10.02, 16.566], [10.694, 7.581, 16.301], [1.721, 4.284, 20.961]]}, "run_times": ["melt and quench of 2 cells with the learned potential PET-MAD, 64 runs (164 atoms): 1,995 to 6,386 s each on 4 vCPUs (AMD EPYC, Intel Xeon).", "r²SCAN relaxation, 128 runs (164 atoms): 280 to 3,078 s each on 16 vCPUs (AMD EPYC, Intel Xeon).", "HSE06 single point, 4 runs (164 atoms): 790 to 1,304 s each on 16 vCPUs (AMD EPYC, Intel Xeon)."]}